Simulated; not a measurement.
{"material": "amorphous Al₀.₅Ga₀.₅O₁.₀₉N₀.₂₇ on Ge", "family": "amorphous insulators on silicon, germanium and other cubic channels", "design": {"channel": "Ge", "host": "Al", "guest": "Ga", "share": 0.5, "nitrogen": 0.2}, "what": "one periodic stack of amorphous Al₀.₅Ga₀.₅O₁.₀₉N₀.₂₇ and Ge(001), with two interfaces", "formula": "Al34Ga34Ge88N22O85", "method": "A stack is periodic, with two abrupt interfaces on Ge(001), and has no native oxide, interlayer, hydrogen or fixed charge. The insulator has just enough extra anions to take the electrons of the faces' cut bonds. The insulator was melted and quenched between the faces by the learned potential PET-MAD, with every mass set to 25 u, under restraints that keep the channel whole, its back bonds free of anions, the anions apart and the film unpolarised. Then r²SCAN relaxed it for up to about eight steps at one k-point, with the channel's inner planes held, and lined up the two sides by the potentials at their atoms. The insulator's edges are medians over 6 cells of the glass alone, which PET-MAD quenched and r²SCAN relaxed. They are from PBE0 with 1/ε∞ of exact exchange, in one snapshot of PET-MAD's zero-point and 300 K vibrations. The channel's edges are HSE06's at r²SCAN's lattice, with the valence edge raised as spin–orbit coupling raises r²SCAN's. The code is our DFT code, but for the channel's lattice and spin–orbit shift and the glass's ε∞, which are VASP's.", "check_against_measurements": {"summary": "This method failed its check, against internal photoemission from one group on 12 channels and photoemission from seven groups on silicon. Between channels, a change in the insulator's conduction edge over the channel's valence edge was 0.68 eV off (root mean square), where 0.5 was allowed and predicting no change gives 0.70. A change of insulator was 0.69 eV off for electrons, against 0.64, and 0.87 for holes, against 0.92. Without silica, both were about twice as far off as predicting no change. Against internal photoemission, the conduction edges of insulators other than silica lay 0.5 eV too low on silicon, on average, and 0.5 eV too high on germanium. Barriers for holes were 0.7 eV too high on average, and Al₂O₃'s and HfO₂'s on silicon 0.9 to 2.3 eV too high. Nine of the alloy channels weren't compared, SiGe among them. The channel's gap, which the barrier for electrons subtracts, is unchecked, as are the density, the permittivity and the bonds.", "properties": {}}, "caveats": ["The potential feels no long-range field, and it sets where the ions near the interface end up, and so the interface's dipole. Melting eight pairs again in r²SCAN moved their mean barriers by up to 0.7 eV, and the standard errors leave that out.", "A stack has a gap if r²SCAN gives it over 0.3 eV at its one k-point. The others are averaged in, and the mean is unsound if they are the majority.", "By our own rule, a cell is partly crystallised if its cations' strongest Bragg peak is over half a perfect crystal's. Glassy ones have 0.15 to 0.4 of it, and some lie between.", "The hybrid's gaps of these glasses can miss those of real films by about 2 eV either way. Silica's is 9.9 eV against a measured 8.9 (Afanas'ev and Stesmans, 2000)."], "against_photoemission": "This very pair wasn't compared. In the check's Al₂O₃ on Ge, the insulator's conduction edge over the channel's valence edge is 0.58 eV above one group's measured value, and the barrier for holes is 0.48 eV above what follows from that group's gap of the insulator. Nitrogen moves the valence edge, and this design may miss by another amount.", "this_stack": {"electron_barrier_ev": 1.578, "hole_barrier_ev": 2.659, "r2scan_gap_at_one_k_point_ev": 0.035}, "mean_of_all_stacks": {"electron_barrier_ev": 0.91, "hole_barrier_ev": 3.332, "percent_with_a_gap": 70.0}, "partly_crystallised": false, "strongest_bragg_peak_of_the_cations": 0.242, "mean_atom_of_the_channel_faces": {"bonds_to_insulator_anions": 1.875, "bonds_to_insulator_cations": 0.125, "bonds_along_the_face": 0.125, "share_with_under_four_bonds": 0.0}, "largest_force_left_ev_angstrom": 0.096, "quench_ps": 14.7, "structure_from_learned_potential": {"lattice_angstrom": [[11.361, 0.0, 0.0], [0.0, 11.361, 0.0], [0.0, 0.0, 33.813]], "sites_fractional": [["Ge", 0.9824, 0.0001, 0.4204], ["Ge", 0.2821, 0.2692, 0.4192], ["Ge", 0.9945, 0.4787, 0.4227], ["Ge", 0.2871, 0.7723, 0.4231], ["Ge", 0.4887, 0.9891, 0.4219], ["Ge", 0.7756, 0.272, 0.4191], ["Ge", 0.496, 0.4918, 0.4179], ["Ge", 0.7815, 0.7829, 0.4258], ["Ge", 0.1323, 0.3742, 0.3792], ["Ge", 0.3813, 0.1234, 0.3778], ["Ge", 0.1324, 0.8812, 0.384], ["Ge", 0.3771, 0.6267, 0.3772], ["Ge", 0.6315, 0.377, 0.378], ["Ge", 0.8738, 0.127, 0.3755], ["Ge", 0.63, 0.8766, 0.3814], ["Ge", 0.8833, 0.6291, 0.3836], ["Ge", 0.0045, 0.252, 0.3364], ["Ge", 0.2503, 0.0015, 0.3376], ["Ge", 0.0058, 0.7546, 0.3397], ["Ge", 0.2497, 0.5027, 0.3363], ["Ge", 0.504, 0.2513, 0.3366], ["Ge", 0.7473, 0.0, 0.3362], ["Ge", 0.5057, 0.7517, 0.3373], ["Ge", 0.7563, 0.5074, 0.3381], ["Ge", 0.125, 0.125, 0.294], ["Ge", 0.375, 0.375, 0.294], ["Ge", 0.125, 0.625, 0.294], ["Ge", 0.375, 0.875, 0.294], ["Ge", 0.625, 0.125, 0.294], ["Ge", 0.875, 0.375, 0.294], ["Ge", 0.625, 0.625, 0.294], ["Ge", 0.875, 0.875, 0.294], ["Ge", 0.0, 0.0, 0.252], ["Ge", 0.25, 0.25, 0.252], ["Ge", 0.0, 0.5, 0.252], ["Ge", 0.25, 0.75, 0.252], ["Ge", 0.5, 0.0, 0.252], ["Ge", 0.75, 0.25, 0.252], ["Ge", 0.5, 0.5, 0.252], ["Ge", 0.75, 0.75, 0.252], ["Ge", 0.125, 0.375, 0.21], ["Ge", 0.375, 0.125, 0.21], ["Ge", 0.125, 0.875, 0.21], ["Ge", 0.375, 0.625, 0.21], ["Ge", 0.625, 0.375, 0.21], ["Ge", 0.875, 0.125, 0.21], ["Ge", 0.625, 0.875, 0.21], ["Ge", 0.875, 0.625, 0.21], ["Ge", 0.0, 0.25, 0.168], ["Ge", 0.25, 0.0, 0.168], ["Ge", 0.0, 0.75, 0.168], ["Ge", 0.25, 0.5, 0.168], ["Ge", 0.5, 0.25, 0.168], ["Ge", 0.75, 0.0, 0.168], ["Ge", 0.5, 0.75, 0.168], ["Ge", 0.75, 0.5, 0.168], ["Ge", 0.125, 0.125, 0.126], ["Ge", 0.375, 0.375, 0.126], ["Ge", 0.125, 0.625, 0.126], ["Ge", 0.375, 0.875, 0.126], ["Ge", 0.625, 0.125, 0.126], ["Ge", 0.875, 0.375, 0.126], ["Ge", 0.625, 0.625, 0.126], ["Ge", 0.875, 0.875, 0.126], ["Ge", 0.0086, 0.0, 0.0841], ["Ge", 0.2484, 0.2517, 0.0834], ["Ge", 0.0068, 0.4991, 0.0825], ["Ge", 0.2523, 0.7455, 0.0807], ["Ge", 0.5012, 0.005, 0.0854], ["Ge", 0.748, 0.2497, 0.0821], ["Ge", 0.5073, 0.4952, 0.0804], ["Ge", 0.7467, 0.7508, 0.0875], ["Ge", 0.1367, 0.3788, 0.0376], ["Ge", 0.3795, 0.1306, 0.044], ["Ge", 0.1247, 0.8747, 0.0386], ["Ge", 0.3901, 0.6262, 0.0379], ["Ge", 0.6256, 0.3651, 0.0336], ["Ge", 0.89, 0.1338, 0.0438], ["Ge", 0.636, 0.8845, 0.0473], ["Ge", 0.8737, 0.6341, 0.0472], ["Ge", 0.9811, 0.2851, 0.9966], ["Ge", 0.2791, 0.9858, 0.0022], ["Ge", 0.9545, 0.7856, 0.0021], ["Ge", 0.2843, 0.4842, 0.9938], ["Ge", 0.474, 0.2481, 0.9901], ["Ge", 0.7997, 0.968, 0.008], ["Ge", 0.5066, 0.7827, 0.0012], ["Ge", 0.7819, 0.4945, 0.0008], ["O", 0.7765, 0.0954, 0.8389], ["N", 0.6598, 0.6071, 0.5457], ["Al", 0.4528, 0.5693, 0.7781], ["O", 0.4036, 0.3695, 0.436], ["Al", 0.6731, 0.847, 0.6093], ["O", 0.7383, 0.0608, 0.9732], ["O", 0.9876, 0.1959, 0.9557], ["Al", 0.7251, 0.6194, 0.6576], ["Ga", 0.6678, 0.4945, 0.7348], ["Al", 0.6773, 0.1037, 0.6597], ["O", 0.1567, 0.8691, 0.6832], ["O", 0.4615, 0.2211, 0.7542], ["O", 0.6518, 0.9904, 0.6255], ["Ga", 0.7642, 0.5314, 0.5773], ["Ga", 0.5764, 0.0093, 0.5687], ["O", 0.7565, 0.2073, 0.6285], ["Ga", 0.0262, 0.9448, 0.6617], ["Ga", 0.2567, 0.7612, 0.5271], ["O", 0.1973, 0.0117, 0.8722], ["Al", 0.2789, 0.4562, 0.8311], ["O", 0.3862, 0.8779, 0.9884], ["Ga", 0.9483, 0.5541, 0.9427], ["Ga", 0.8651, 0.7417, 0.7157], ["O", 0.7675, 0.7485, 0.6309], ["N", 0.5134, 0.9784, 0.771], ["O", 0.5621, 0.3135, 0.5906], ["Al", 0.4255, 0.8216, 0.6456], ["Ga", 0.994, 0.6993, 0.8609], ["O", 0.3998, 0.3672, 0.8293], ["Ga", 0.2987, 0.3548, 0.6727], ["Ga", 0.6069, 0.4651, 0.8569], ["O", 0.2539, 0.2394, 0.4686], ["O", 0.6428, 0.9781, 0.9017], ["Ga", 0.9326, 0.7158, 0.6292], ["Al", 0.3601, 0.0892, 0.924], ["Ga", 0.4622, 0.0127, 0.7189], ["O", 0.5078, 0.2549, 0.5038], ["Ga", 0.2303, 0.716, 0.7964], ["O", 0.3233, 0.715, 0.6592], ["O", 0.325, 0.2964, 0.5461], ["Ga", 0.6531, 0.6262, 0.4924], ["O", 0.2998, 0.5626, 0.8708], ["O", 0.7393, 0.1991, 0.9087], ["N", 0.1619, 0.8521, 0.7737], ["Ga", 0.9299, 0.4851, 0.7101], ["O", 0.9106, 0.3275, 0.6913], ["O", 0.8974, 0.8788, 0.4385], ["O", 0.5416, 0.1686, 0.8435], ["Al", 0.4209, 0.6601, 0.8597], ["O", 0.5061, 0.7275, 0.8948], ["O", 0.3256, 0.1963, 0.8867], ["N", 0.5288, 0.575, 0.4624], ["N", 0.7983, 0.1141, 0.6963], ["Ga", 0.2147, 0.9293, 0.7309], ["N", 0.4061, 0.6959, 0.5337], ["O", 0.9197, 0.5981, 0.5895], ["O", 0.7519, 0.2242, 0.4692], ["Al", 0.2064, 0.4795, 0.7396], ["Ga", 0.0398, 0.9882, 0.8678], ["O", 0.9422, 0.2987, 0.8817], ["Al", 0.1903, 0.613, 0.9067], ["O", 0.9904, 0.0938, 0.4608], ["Ga", 0.4761, 0.115, 0.7977], ["Al", 0.8987, 0.188, 0.9133], ["O", 0.7766, 0.582, 0.9554], ["O", 0.4637, 0.3514, 0.6742], ["O", 0.3075, 0.4737, 0.4975], ["O", 0.1423, 0.0586, 0.5904], ["Ga", 0.903, 0.1175, 0.8057], ["O", 0.7617, 0.0264, 0.4971], ["O", 0.94, 0.7274, 0.7617], ["O", 0.3786, 0.3683, 0.9762], ["N", 0.8199, 0.5007, 0.7545], ["O", 0.2252, 0.2724, 0.6317], ["Ga", 0.2963, 0.1868, 0.7498], ["O", 0.0478, 0.1195, 0.8303], ["Ga", 0.681, 0.6842, 0.926], ["Al", 0.5852, 0.7687, 0.721], ["Ga", 0.818, 0.9779, 0.7258], ["N", 0.654, 0.867, 0.5552], ["N", 0.3536, 0.472, 0.6162], ["Al", 0.534, 0.868, 0.9142], ["Al", 0.9645, 0.3189, 0.5645], ["N", 0.9161, 0.4265, 0.9808], ["O", 0.6777, 0.3313, 0.7162], ["Al", 0.7086, 0.2619, 0.5821], ["O", 0.7257, 0.8352, 0.7277], ["Al", 0.8089, 0.2528, 0.7238], ["O", 0.5132, 0.574, 0.8276], ["Al", 0.9001, 0.2087, 0.6547], ["Al", 0.445, 0.2759, 0.8665], ["O", 0.5025, 0.7146, 0.7611], ["O", 0.5473, 0.0541, 0.4631], ["O", 0.9171, 0.0336, 0.9011], ["Ga", 0.7333, 0.7071, 0.8462], ["Al", 0.8771, 0.1323, 0.4932], ["Al", 0.0728, 0.5793, 0.578], ["O", 0.5513, 0.1283, 0.6888], ["Ga", 0.2042, 0.1773, 0.846], ["Ga", 0.8313, 0.3902, 0.7972], ["O", 0.0262, 0.1058, 0.6618], ["O", 0.8576, 0.2418, 0.7729], ["O", 0.8708, 0.3879, 0.4323], ["O", 0.1489, 0.6377, 0.6203], ["Al", 0.2834, 0.9897, 0.5766], ["O", 0.9974, 0.7022, 0.961], ["O", 0.9108, 0.9903, 0.7705], ["O", 0.6654, 0.5107, 0.6265], ["Al", 0.9665, 0.5874, 0.7879], ["Ga", 0.2507, 0.3786, 0.5847], ["O", 0.7813, 0.7847, 0.8942], ["Al", 0.6316, 0.1453, 0.4932], ["N", 0.0356, 0.8431, 0.617], ["N", 0.6012, 0.7922, 0.9593], ["O", 0.6351, 0.6318, 0.6991], ["Al", 0.535, 0.2734, 0.7128], ["O", 0.9313, 0.2082, 0.5325], ["Ga", 0.5017, 0.8401, 0.8011], ["Ga", 0.5435, 0.7276, 0.5584], ["Al", 0.6466, 0.1005, 0.9352], ["Al", 0.3907, 0.6056, 0.4904], ["Ga", 0.792, 0.9455, 0.875], ["Al", 0.0257, 0.4101, 0.8626], ["O", 0.9144, 0.8845, 0.6939], ["O", 0.0407, 0.5063, 0.4706], ["O", 0.9708, 0.4444, 0.8151], ["O", 0.1388, 0.6421, 0.5361], ["N", 0.034, 0.5562, 0.8939], ["O", 0.2271, 0.5529, 0.9525], ["Ga", 0.4632, 0.2176, 0.5568], ["Ga", 0.1483, 0.496, 0.5092], ["O", 0.1675, 0.3533, 0.8468], ["O", 0.9169, 0.8952, 0.5424], ["O", 0.3022, 0.1448, 0.8031], ["O", 0.5381, 0.7671, 0.6154], ["Al", 0.7811, 0.8875, 0.5189], ["N", 0.4977, 0.1507, 0.9487], ["O", 0.0559, 0.5152, 0.7437], ["N", 0.1963, 0.8973, 0.5433], ["O", 0.2706, 0.6941, 0.4686], ["N", 0.2884, 0.5514, 0.7817], ["O", 0.5625, 0.3474, 0.8892], ["O", 0.3887, 0.8808, 0.4399], ["O", 0.7415, 0.7617, 0.4787], ["O", 0.25, 0.0639, 0.9593], ["O", 0.8117, 0.3765, 0.5698], ["Ga", 0.5112, 0.4288, 0.6249], ["N", 0.4264, 0.0653, 0.5717], ["Al", 0.1927, 0.7973, 0.6371], ["O", 0.2386, 0.5041, 0.6884], ["O", 0.3108, 0.8942, 0.619], ["O", 0.091, 0.6506, 0.8176], ["Al", 0.3649, 0.3228, 0.493], ["O", 0.645, 0.824, 0.8265], ["O", 0.8663, 0.6388, 0.8283], ["Al", 0.0517, 0.9176, 0.5653], ["N", 0.0982, 0.4228, 0.5609], ["O", 0.6898, 0.5824, 0.8807], ["O", 0.6568, 0.1487, 0.5494], ["N", 0.3007, 0.0576, 0.7151], ["Al", 0.2748, 0.5787, 0.645], ["Ga", 0.0031, 0.8571, 0.7895], ["O", 0.9862, 0.2596, 0.6126], ["N", 0.8838, 0.6178, 0.6771], ["O", 0.4033, 0.9481, 0.904], ["Ga", 0.2854, 0.8724, 0.8729], ["Al", 0.6865, 0.2193, 0.8588], ["O", 0.7105, 0.356, 0.8308], ["N", 0.3597, 0.7838, 0.8298], ["O", 0.5212, 0.4656, 0.7494], ["O", 0.1865, 0.7636, 0.8956], ["N", 0.9588, 0.862, 0.8448], ["O", 0.4981, 0.8657, 0.6903], ["Al", 0.1117, 0.1706, 0.6231], ["O", 0.2416, 0.3241, 0.7273]]}, "structure_after_r2scan": {"lattice_angstrom": [[11.361, 0.0, 0.0], [0.0, 11.361, 0.0], [0.0, 0.0, 33.813]], "sites_fractional": [["Ge", 0.976, 0.9941, 0.42], ["Ge", 0.2759, 0.2657, 0.4169], ["Ge", 0.9873, 0.4732, 0.4214], ["Ge", 0.2803, 0.7655, 0.4213], ["Ge", 0.4814, 0.9839, 0.4205], ["Ge", 0.7706, 0.267, 0.4191], ["Ge", 0.4886, 0.4865, 0.4169], ["Ge", 0.7736, 0.7769, 0.4249], ["Ge", 0.1278, 0.3728, 0.378], ["Ge", 0.3774, 0.1205, 0.3766], ["Ge", 0.128, 0.8783, 0.3836], ["Ge", 0.3741, 0.6228, 0.376], ["Ge", 0.6282, 0.3744, 0.3781], ["Ge", 0.8711, 0.1241, 0.3753], ["Ge", 0.6264, 0.875, 0.3808], ["Ge", 0.8777, 0.6244, 0.3831], ["Ge", 0.0012, 0.2494, 0.3359], ["Ge", 0.2472, 0.9981, 0.3369], ["Ge", 0.0018, 0.7519, 0.3394], ["Ge", 0.2471, 0.5004, 0.3354], ["Ge", 0.5018, 0.2491, 0.3363], ["Ge", 0.7457, 0.9979, 0.3358], ["Ge", 0.5032, 0.7498, 0.3368], ["Ge", 0.7533, 0.5038, 0.3376], ["Ge", 0.125, 0.125, 0.294], ["Ge", 0.375, 0.375, 0.294], ["Ge", 0.125, 0.625, 0.294], ["Ge", 0.375, 0.875, 0.294], ["Ge", 0.625, 0.125, 0.294], ["Ge", 0.875, 0.375, 0.294], ["Ge", 0.625, 0.625, 0.294], ["Ge", 0.875, 0.875, 0.294], ["Ge", 0.0, 0.0, 0.252], ["Ge", 0.25, 0.25, 0.252], ["Ge", 0.0, 0.5, 0.252], ["Ge", 0.25, 0.75, 0.252], ["Ge", 0.5, 0.0, 0.252], ["Ge", 0.75, 0.25, 0.252], ["Ge", 0.5, 0.5, 0.252], ["Ge", 0.75, 0.75, 0.252], ["Ge", 0.125, 0.375, 0.21], ["Ge", 0.375, 0.125, 0.21], ["Ge", 0.125, 0.875, 0.21], ["Ge", 0.375, 0.625, 0.21], ["Ge", 0.625, 0.375, 0.21], ["Ge", 0.875, 0.125, 0.21], ["Ge", 0.625, 0.875, 0.21], ["Ge", 0.875, 0.625, 0.21], ["Ge", 0.0, 0.25, 0.168], ["Ge", 0.25, 0.0, 0.168], ["Ge", 0.0, 0.75, 0.168], ["Ge", 0.25, 0.5, 0.168], ["Ge", 0.5, 0.25, 0.168], ["Ge", 0.75, 0.0, 0.168], ["Ge", 0.5, 0.75, 0.168], ["Ge", 0.75, 0.5, 0.168], ["Ge", 0.125, 0.125, 0.126], ["Ge", 0.375, 0.375, 0.126], ["Ge", 0.125, 0.625, 0.126], ["Ge", 0.375, 0.875, 0.126], ["Ge", 0.625, 0.125, 0.126], ["Ge", 0.875, 0.375, 0.126], ["Ge", 0.625, 0.625, 0.126], ["Ge", 0.875, 0.875, 0.126], ["Ge", 0.0045, 0.0023, 0.084], ["Ge", 0.2453, 0.2535, 0.0837], ["Ge", 0.0025, 0.5004, 0.0827], ["Ge", 0.248, 0.7467, 0.0811], ["Ge", 0.4982, 0.0059, 0.0853], ["Ge", 0.744, 0.2516, 0.0823], ["Ge", 0.5023, 0.4958, 0.0805], ["Ge", 0.7433, 0.7528, 0.0876], ["Ge", 0.1249, 0.3736, 0.0373], ["Ge", 0.3712, 0.1272, 0.044], ["Ge", 0.1144, 0.87, 0.0387], ["Ge", 0.3779, 0.6216, 0.0376], ["Ge", 0.615, 0.3616, 0.0331], ["Ge", 0.8796, 0.1302, 0.0436], ["Ge", 0.629, 0.8823, 0.0461], ["Ge", 0.8672, 0.6326, 0.047], ["Ge", 0.9662, 0.2792, 0.9959], ["Ge", 0.2669, 0.9827, 0.0034], ["Ge", 0.9441, 0.7816, 0.0012], ["Ge", 0.2692, 0.4777, 0.9932], ["Ge", 0.4605, 0.2428, 0.9894], ["Ge", 0.7892, 0.9687, 0.006], ["Ge", 0.4923, 0.7793, 0.0018], ["Ge", 0.7708, 0.492, 0.0026], ["O", 0.752, 0.075, 0.8355], ["N", 0.6428, 0.5985, 0.5445], ["Al", 0.4263, 0.5562, 0.7779], ["O", 0.3963, 0.3642, 0.4341], ["Al", 0.6524, 0.8355, 0.6087], ["O", 0.7244, 0.0567, 0.9703], ["O", 0.962, 0.1897, 0.9547], ["Al", 0.6999, 0.6059, 0.6564], ["Ga", 0.6395, 0.481, 0.734], ["Al", 0.6516, 0.0918, 0.6593], ["O", 0.1321, 0.8542, 0.6825], ["O", 0.4347, 0.2089, 0.7538], ["O", 0.6298, 0.9782, 0.625], ["Ga", 0.7429, 0.5189, 0.5766], ["Ga", 0.5564, 0.9982, 0.5675], ["O", 0.7318, 0.1949, 0.6281], ["Ga", 0.0015, 0.9293, 0.6608], ["Ga", 0.2386, 0.7512, 0.5265], ["O", 0.1714, 0.0007, 0.8713], ["Al", 0.2522, 0.4428, 0.8304], ["O", 0.3746, 0.8764, 0.9887], ["Ga", 0.9307, 0.5478, 0.9429], ["Ga", 0.8376, 0.7273, 0.7146], ["O", 0.7453, 0.7328, 0.6287], ["N", 0.4852, 0.9679, 0.7712], ["O", 0.5393, 0.3014, 0.5895], ["Al", 0.4029, 0.809, 0.6447], ["Ga", 0.9644, 0.688, 0.8601], ["O", 0.3695, 0.3502, 0.827], ["Ga", 0.272, 0.3396, 0.6732], ["Ga", 0.5791, 0.4538, 0.8593], ["O", 0.2438, 0.2324, 0.4657], ["O", 0.6202, 0.9662, 0.9004], ["Ga", 0.9111, 0.7002, 0.6289], ["Al", 0.3392, 0.0818, 0.9242], ["Ga", 0.4356, 1.0, 0.7188], ["O", 0.4922, 0.2479, 0.5031], ["Ga", 0.2034, 0.7039, 0.7964], ["O", 0.301, 0.7016, 0.658], ["O", 0.305, 0.2865, 0.5444], ["Ga", 0.6396, 0.6213, 0.4916], ["O", 0.2734, 0.5503, 0.8695], ["O", 0.7123, 0.1887, 0.905], ["N", 0.1353, 0.8385, 0.7726], ["Ga", 0.902, 0.471, 0.7101], ["O", 0.8843, 0.3134, 0.6911], ["O", 0.8914, 0.8704, 0.4357], ["O", 0.5162, 0.1618, 0.8438], ["Al", 0.3941, 0.6488, 0.8591], ["O", 0.4761, 0.72, 0.8939], ["O", 0.2998, 0.1858, 0.8865], ["N", 0.516, 0.5691, 0.4617], ["N", 0.773, 0.1014, 0.6956], ["Ga", 0.1879, 0.9171, 0.7302], ["N", 0.3884, 0.6864, 0.5328], ["O", 0.8993, 0.5843, 0.5883], ["O", 0.7396, 0.2156, 0.4683], ["Al", 0.1796, 0.4669, 0.7391], ["Ga", 0.0145, 0.9781, 0.8663], ["O", 0.9148, 0.2891, 0.8808], ["Al", 0.1671, 0.6029, 0.9061], ["O", 0.9784, 0.0842, 0.4612], ["Ga", 0.4464, 0.1045, 0.7984], ["Al", 0.8722, 0.1789, 0.9125], ["O", 0.7613, 0.576, 0.9563], ["O", 0.4366, 0.3361, 0.6732], ["O", 0.2931, 0.4652, 0.4957], ["O", 0.1204, 0.0454, 0.5902], ["Ga", 0.8801, 0.1022, 0.8032], ["O", 0.7454, 0.0167, 0.4957], ["O", 0.913, 0.7134, 0.7604], ["O", 0.3626, 0.3612, 0.9766], ["N", 0.7912, 0.4859, 0.7542], ["O", 0.2008, 0.2591, 0.6311], ["Ga", 0.2698, 0.1737, 0.7497], ["O", 0.022, 0.109, 0.8288], ["Ga", 0.6645, 0.6745, 0.9268], ["Al", 0.5585, 0.7545, 0.7204], ["Ga", 0.792, 0.9632, 0.7241], ["N", 0.6353, 0.8568, 0.5543], ["N", 0.3301, 0.4602, 0.6146], ["Al", 0.5091, 0.8584, 0.9131], ["Al", 0.9433, 0.3072, 0.5644], ["N", 0.902, 0.4218, 0.9814], ["O", 0.6504, 0.3183, 0.7148], ["Al", 0.686, 0.2505, 0.5818], ["O", 0.6987, 0.8214, 0.7265], ["Al", 0.7814, 0.2401, 0.7234], ["O", 0.4875, 0.5615, 0.8274], ["Al", 0.8746, 0.1948, 0.6545], ["Al", 0.4172, 0.2696, 0.8668], ["O", 0.4753, 0.7012, 0.7604], ["O", 0.5313, 0.0483, 0.463], ["O", 0.8921, 0.0253, 0.8996], ["Ga", 0.7035, 0.6931, 0.8461], ["Al", 0.8627, 0.1201, 0.4928], ["Al", 0.0525, 0.567, 0.577], ["O", 0.525, 0.1147, 0.6884], ["Ga", 0.179, 0.1663, 0.8461], ["Ga", 0.802, 0.3775, 0.7977], ["O", 0.9996, 0.0905, 0.6608], ["O", 0.8275, 0.229, 0.7728], ["O", 0.8701, 0.3771, 0.4337], ["O", 0.1246, 0.6231, 0.6202], ["Al", 0.263, 0.9774, 0.576], ["O", 0.98, 0.6978, 0.9595], ["O", 0.8896, 0.9766, 0.7677], ["O", 0.6407, 0.4979, 0.6249], ["Al", 0.9389, 0.575, 0.7874], ["Ga", 0.2288, 0.364, 0.5841], ["O", 0.7593, 0.7722, 0.8931], ["Al", 0.6177, 0.1383, 0.4927], ["N", 0.014, 0.8285, 0.6159], ["N", 0.578, 0.7819, 0.9576], ["O", 0.6091, 0.6184, 0.6978], ["Al", 0.5078, 0.2598, 0.7122], ["O", 0.9139, 0.1964, 0.5323], ["Ga", 0.4743, 0.8278, 0.8004], ["Ga", 0.5254, 0.7162, 0.5577], ["Al", 0.6249, 0.0899, 0.9335], ["Al", 0.3761, 0.5976, 0.489], ["Ga", 0.7709, 0.9312, 0.8738], ["Al", 0.9989, 0.3999, 0.8621], ["O", 0.8851, 0.8689, 0.6911], ["O", 0.0364, 0.5099, 0.4681], ["O", 0.9421, 0.4329, 0.8146], ["O", 0.1234, 0.6297, 0.5359], ["N", 0.0102, 0.547, 0.8931], ["O", 0.2052, 0.5423, 0.9521], ["Ga", 0.4418, 0.2056, 0.5555], ["Ga", 0.1342, 0.4844, 0.5089], ["O", 0.1397, 0.3413, 0.8463], ["O", 0.8994, 0.8896, 0.5417], ["O", 0.2743, 0.1296, 0.8027], ["O", 0.5166, 0.7565, 0.6143], ["Al", 0.7635, 0.8796, 0.5189], ["N", 0.478, 0.1412, 0.9485], ["O", 0.0288, 0.502, 0.7431], ["N", 0.1766, 0.8871, 0.5419], ["O", 0.2599, 0.6886, 0.4666], ["N", 0.2615, 0.539, 0.7813], ["O", 0.5128, 0.356, 0.8935], ["O", 0.3834, 0.8727, 0.4369], ["O", 0.7309, 0.7553, 0.4775], ["O", 0.2312, 0.0572, 0.9602], ["O", 0.7898, 0.3639, 0.5691], ["Ga", 0.4861, 0.4147, 0.6241], ["N", 0.4059, 0.053, 0.57], ["Al", 0.1702, 0.7835, 0.6365], ["O", 0.2143, 0.4904, 0.6878], ["O", 0.2884, 0.8814, 0.6183], ["O", 0.062, 0.6407, 0.8166], ["Al", 0.3507, 0.3154, 0.492], ["O", 0.6183, 0.8091, 0.825], ["O", 0.8376, 0.6278, 0.8274], ["Al", 0.0337, 0.9077, 0.5652], ["N", 0.078, 0.4104, 0.5595], ["O", 0.6635, 0.5719, 0.8819], ["O", 0.6382, 0.1376, 0.5484], ["N", 0.2736, 0.0455, 0.7145], ["Al", 0.2517, 0.5649, 0.6445], ["Ga", 0.9766, 0.8424, 0.7886], ["O", 0.9629, 0.2476, 0.6126], ["N", 0.8573, 0.6027, 0.6763], ["O", 0.3799, 0.9416, 0.903], ["Ga", 0.2623, 0.8628, 0.8727], ["Al", 0.6672, 0.1962, 0.8547], ["O", 0.6815, 0.3422, 0.8321], ["N", 0.3328, 0.7725, 0.8289], ["O", 0.4927, 0.4534, 0.7483], ["O", 0.1662, 0.7532, 0.8955], ["N", 0.932, 0.8517, 0.8438], ["O", 0.4719, 0.8527, 0.69], ["Al", 0.0871, 0.1567, 0.623], ["O", 0.2139, 0.3105, 0.727]]}, "definitions": "The barrier for holes is the channel's valence edge less the insulator's, and that for electrons is the insulator's conduction edge less the channel's. By our own rule, the glass's valence edge passes over one filled level for every 20 anions, which in oxides usually puts it 0.2 to 0.7 eV under the highest, and with nitrogen can put it further. Its conduction edge passes over up to as many empty levels that are spread over fewer than ten atoms.", "run_times": ["r²SCAN and HSE06 on the channel's crystal in our DFT code (8 atoms): 44 s on 16 vCPUs (Intel Xeon).", "melt, quench and vibrations of the glass with PET-MAD, 6 runs (128 atoms): 2,276 to 3,330 s each on 4 vCPUs (AMD EPYC).", "r²SCAN relaxation of the glass in our DFT code, 6 runs (128 atoms): 139 to 602 s each on 16 vCPUs (AMD EPYC, Intel Xeon).", "levels of the glass in our DFT code, once with HSE06 and twice with dielectric-dependent PBE0, 6 runs (128 atoms): 248 to 465 s each on 16 vCPUs (AMD EPYC, Intel Xeon).", "melt and quench of the insulator on the channel with PET-MAD, 10 runs (263 atoms): 758 to 1,492 s each on 16 vCPUs (AMD EPYC, Intel Xeon).", "r²SCAN relaxation of the stack in our DFT code, 10 runs (263 atoms): 304 to 744 s each on 16 vCPUs (AMD EPYC, Intel Xeon)."]}